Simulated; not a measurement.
{"formula": "K6ICl5", "space_group": "C2/m", "property": "spin–orbit splittings at the band edges", "method": {"name": "r²SCAN with spin–orbit coupling", "program": "dft", "known_error": "In our tests on 11 semiconductors with no atom heavier than tellurium, r²SCAN's split-off energies were typically 5% under the measured ones (in Carrier and Wei, arXiv:cond-mat/0403409), while its gaps are usually too narrow, and its spin splittings have had only one test against measurement (Sakano et al., arXiv:1205.3005)."}, "notes": ["The bands, and so the gap, were made self-consistent with spin–orbit coupling, with no atom moved.", "The crystal has an inversion, which with time reversal keeps every level twofold, so no band's spins are split.", "The remaining notes are on the crystal's structure and ground state.", "The gap of a halide in r²SCAN+rVV10 is typically 25 to 35% too narrow, by our tests.", "With spin–orbit coupling a gap in r²SCAN+rVV10 is usually too narrow, so it needn't be nearer the real one than the gap without."], "structure": {"cell": {"a": 7.816, "b": 13.522, "c": 7.805, "beta": 109.59}, "sites": [["K", "4i", 0.2653, 0, 0.7397], ["K", "8j", 0.2366, 0.3233, 0.741], ["I", "2a", 0, 0, 0], ["Cl", "2d", 0, 0.5, 0.5], ["Cl", "4g", 0, 0.3331, 0], ["Cl", "4h", 0, 0.162, 0.5]], "relaxed_in": "r²SCAN+rVV10", "starting_structure": "a calculated one from the Alexandria database"}, "values": {"r²SCAN_gap_without_the_coupling_eV": 5.16, "r²SCAN_gap_with_the_coupling_eV": 4.93, "valence_top_at": "Γ", "conduction_bottom_at": "Γ", "valence_spin_splitting_meV": 0, "valence_spin_splitting_coefficient_α_eV_Å": 0, "conduction_spin_splitting_meV": 0, "conduction_spin_splitting_coefficient_α_eV_Å": 0}, "ground_state": {"method": "r²SCAN+rVV10", "program": "dft", "energy_above_hull_meV_per_atom": 17, "magnetic_order": "none"}, "notes_on_the_results": {"notes": ["Without the coupling, the valence edge at Γ has three levels within 80 meV. With it, the second pair of levels there lies 50 meV lower than the first, and the third 756 meV lower. The closest fit to one threefold level has a split-off energy of 728 meV. That doesn't count as a value, since without the coupling another level lies 803 meV lower, and the coupling here may be strong enough to mingle the two.", "Without the coupling, the conduction edge isn't a threefold level that lies clear of the other bands, so it gets no split-off energy."]}, "run_times": {"this_property": ["r²SCAN single point (12 atoms, 3×3×3 k-mesh): 11 s on 4 vCPUs (Intel Xeon).", "r²SCAN single point (12 atoms, 5×5×5 k-mesh): 6 s on 16 vCPUs (AMD EPYC).", "r²SCAN single point with band energies (12 atoms, 3×3×3 k-mesh, bands at 80 k-points): 8 s on 16 vCPUs (Intel Xeon).", "r²SCAN single point with band energies (12 atoms, 3×3×3 k-mesh, bands at 5 k-points): 7 s on 4 vCPUs (AMD EPYC).", "r²SCAN+SOC single point with band energies (12 atoms, 3×3×3 k-mesh, with a search for the band edges over many further k-points): 16 s on 16 vCPUs (Intel Xeon).", "Together these used 9.2 vCPU-minutes."]}}